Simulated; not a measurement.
{"formula": "Cs2CaMnCl6", "space_group": "Fm-3m", "property": "Bader charges", "method": {"name": "r²SCAN+U+rVV10 (U = 1.7 eV on Mn), with Bader's analysis of the density", "program": "our DFT code", "known_error": "In our tests on over 100 crystals, our DFT code's and VASP's mean charges of an element differed by 0.01 e in the median, and by about 0.3 e at most, in perchlorates, where our DFT code's match a calculation with all the electrons."}, "notes": ["A Bader charge is not an oxidation state: in a salt it's usually smaller, and in an alloy it also counts how the atoms share the space.", "Our own script averages the atoms' charges, and gives any maximum of the density on a bond between two like atoms of a non-metal or metalloid to those atoms.", "The remaining notes are on the crystal's structure and ground state.", "In our tests on five chlorides and bromides, the gap in r²SCAN with a U was up to 1.5 eV too narrow.", "r²SCAN+U+rVV10 can choose the wrong magnetic order, or give one to a crystal that really has none."], "values": {"mean_charges_e": {"Cs": 0.88, "Ca": 1.58, "Mn": 1.48, "Cl": -0.8}, "mean_basin_volumes_Å3": {"Cs": 36.7, "Ca": 12.7, "Mn": 11.1, "Cl": 31.3}}, "structure": {"cell": {"a": 10.443}, "sites": [["Cs", "8c", 0.25, 0.25, 0.25], ["Ca", "4a", 0, 0, 0], ["Mn", "4b", 0.5, 0.5, 0.5], ["Cl", "24e", 0.2577, 0, 0]], "relaxed_in": "r²SCAN+U+rVV10 (U = 1.7 eV on Mn)", "starting_structure": "a calculated one from the Alexandria database"}, "ground_state": {"method": "r²SCAN+U+rVV10", "program": "our DFT code", "energy_above_hull_meV_per_atom": 0, "magnetic_order": "antiferromagnetic"}, "notes_on_the_results": {"notes": ["The remaining notes are on the crystal's structure and ground state.", "The spins lie 7.4 Å or more apart and hardly couple, so they would be paramagnetic at all but the lowest temperatures."]}, "run_times": {"this_property": ["Our DFT code, r²SCAN+U+rVV10 single point with Bader charges (20 atoms, 64 k-points, spin-polarised): 14 s on 16 vCPUs (AMD EPYC)."]}}